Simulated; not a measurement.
{"formula": "Ag2CuBrCl2", "space_group": "Cmc2_1", "property": "band gap", "method": {"name": "HSE06, without phonons or spin–orbit coupling, but for the values that name the coupling", "program": "dft", "known_error": "In our tests on 80 compounds of Cu or Ag, HSE06 missed the measured gap by 0.35 eV on average, and was usually too narrow."}, "notes": ["HSE06's band edges were sought on its k-mesh, at points where the ground state's bands lie at or near their edges, and where its own levels pointed to a narrower gap. So a place that symmetry doesn't fix is usually taken from those bands, and is only rough.", "Coordinates of k are in the reciprocal axes of the conventional cell.", "The remaining notes are on the crystal's structure and ground state.", "r²SCAN binds monovalent Cu in halides too weakly against divalent Cu and the metal, by 0.3 to 0.5 eV for each Cu atom in our tests against measurement. So it makes the real CuCl, CuBr and CuI unstable, and halides with less Cu too stable."], "caution": "The crystal's structure or ground state is in some doubt; see the notes after the results.", "structure": {"cell": {"a": 11.068, "b": 7.174, "c": 6.825}, "sites": [["Ag", "8b", 0.1308, 0.225, 0], ["Cu", "4a", 0, 0.2914, 0.3403], ["Br", "4a", 0, 0.3966, 0.7156], ["Cl", "8b", 0.1716, 0.1156, 0.3557]], "relaxed_in": "r²SCAN+rVV10", "starting_structure": "a calculated one from the Alexandria database"}, "values": {"band_gap_eV": 2.31, "gap_type": "indirect", "valence_top_at": "near k = (0.5, 0.5, 0.35)", "conduction_bottom_at": "Γ", "least_direct_gap_eV": 2.36, "least_direct_gap_at": "Γ", "band_gap_with_spin_orbit_eV": 2.29}, "ground_state": {"method": "r²SCAN+rVV10", "program": "dft", "energy_above_hull_meV_per_atom": 40, "band_gap_eV": 1.24, "magnetic_order": "none"}, "notes_on_the_results": {"notes": ["The gap with spin–orbit coupling is HSE06's, less the 0.02 eV that the coupling takes from the gap in r²SCAN on this structure.", "The remaining notes are on the crystal's structure and ground state.", "The crystal's relaxation moved far from the starting structure."]}, "run_times": {"this_property": ["HSE06 single point with band energies (12 atoms, 64 k-points, bands at 1 k-point): 34 s on 16 vCPUs (Intel Xeon).", "r²SCAN single point, 2 runs (12 atoms): 17 s (160 k-points) and 20 s (36 k-points) on 4 vCPUs.", "r²SCAN single point with band energies, 2 runs (12 atoms, 36 k-points): 8 s (bands at 4 k-points) and 35 s (bands at 62 k-points) on 4 vCPUs (AMD EPYC).", "r²SCAN+SOC single point with band energies (12 atoms, 36 k-points, with a search for the band edges over many further k-points): 67 s on 16 vCPUs (Intel Xeon).", "Together these used 32 vCPU-minutes.", "Of these, the runs added for a study of the band edges with spin–orbit coupling (methods run: r²SCAN, r²SCAN+SOC) used 23 vCPU-minutes.", "A calculation may also rest on runs that weren't added for it."]}}